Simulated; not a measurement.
{"formula": "YHfIrO6", "space_group": "P-31c", "property": "magnetic ordering temperature, exchange couplings and magnons", "method": {"name": "r²SCAN linear response, with a classical Monte Carlo", "program": "The DFT code and UppASD 6.0.2"}, "notes": ["The spins are turned slightly, with all the electrons free to relax, and the energy is mapped on E = −Σ J e·e over pairs of unit vectors, so a positive J favours parallel spins.", "The magnons are from linear spin-wave theory without anisotropy.", "The Curie–Weiss temperature is much rougher than an ordering temperature, and can have the wrong sign where couplings compete.", "A coupling's neighbours are the number of such pairs that an atom of its first site has, on average.", "With the same couplings, quantum spins S would have mean-field and Curie–Weiss temperatures (S + 1)/S times as large as these classical ones.", "The values leave out spin–orbit coupling.", "The remaining notes are on the crystal's structure and ground state.", "The magnetic orders were compared without spin–orbit coupling, which is strong on Ir, and can change which is lowest.", "r²SCAN can choose the wrong magnetic order, or give one to a crystal that really has none."], "caution": "Some of these results are doubtful; see the notes after them.", "values": {"neel_temperature_K": 87, "mean_field_temperature_K": 109, "curie_weiss_temperature_K": 17, "model_keeps_the_order": true, "magnon_bandwidth_meV": 50, "fastest_magnon_speed_km_per_s": 12, "slowest_magnon_speed_km_per_s": 4.2, "mean_spins_with_what_they_induce_μB": {"Ir": 1.94}, "chief_couplings": [{"pair": "Ir–Ir", "distance_Å": 5.25, "neighbours": 4, "spins": "parallel", "J_meV": 4.64}, {"pair": "Ir–Ir", "distance_Å": 5.25, "neighbours": 2, "spins": "parallel", "J_meV": -0.94}, {"pair": "Ir–Ir", "distance_Å": 5.75, "neighbours": 4, "spins": "opposed", "J_meV": -2.46}, {"pair": "Ir–Ir", "distance_Å": 5.75, "neighbours": 2, "spins": "opposed", "J_meV": -0.06}, {"pair": "Ir–Ir", "distance_Å": 7.79, "neighbours": 4, "spins": "opposed", "J_meV": -0.59}, {"pair": "Ir–Ir", "distance_Å": 7.79, "neighbours": 2, "spins": "opposed", "J_meV": 0.32}]}, "structure": {"cell": {"a": 5.251, "c": 9.773}, "sites": [["Y", "2b", 0, 0, 0], ["Hf", "2c", "1/3", "2/3", 0.25], ["Ir", "2d", "2/3", "1/3", 0.25], ["O", "12i", 0.0161, 0.3604, 0.6375]], "relaxed_in": "r²SCAN", "starting_structure": "a calculated one from the Alexandria database"}, "ground_state": {"method": "r²SCAN", "program": "dft", "energy_above_hull_meV_per_atom": 95, "magnetic_order": "antiferromagnetic"}, "notes_on_the_results": {"notes": ["In this calculation it is an insulator, with a gap of 0.34 eV. That is judged on a k-mesh, between whose points so narrow a gap may close. The moment on O (0.20 μB) counts as induced, and not as a spin. Induced moments are by Hirshfeld's partitioning.", "All of one atom's couplings add up to: Ir +28.2 meV. In such a sum each counts as positive where it favours this order. The model fades them out between 7 and 14 Å, and each sum is of the faded ones, though the chief couplings are given whole. Pairs that the crystal's symmetry relates have different couplings in this order, which no Heisenberg model on a rigid lattice would give. One cause may be that the order strains the cell, so that the pairs' lengths differ from those listed by up to 0.05 Å. The couplings are therefore averaged for all but the magnons, and then add up to: Ir +28.1 meV. In the model, parallel spins lie 12 meV per spin above this order, with the structure held.", "In the model this order is stable against every small turn, so no spiral, canting or other order lies lower.", "The response is on a k-mesh of 147 points, with a smearing of 0.05 eV.", "Moments on 4d and 5d elements, here Ir, often shrink when they're turned far, which this model leaves out.", "The remaining notes are on the crystal's structure and ground state.", "A distortion to a lower symmetry strains the crystal by up to 0.7% and shifts atoms by up to 0.06 Å, which is averaged out in the structure that is given.", "Without a U, the gap in r²SCAN of a compound with moments on an open d shell can be several times too narrow.", "By the formula's charges, its Ir has four 5d electrons, and in an octahedron spin–orbit coupling usually leaves such an ion with no moment (J = 0). So the real crystal may well have no moments on Ir, and no order of them. In our tests K₂OsBr₆ and Ba₂YIrO₆ kept their moments even with the coupling, though both are really non-magnetic (Warzanowski et al., doi:10.1103/PhysRevB.108.125120, 2023; and Hammerath et al., arXiv:1707.06027, 2017)."]}, "run_times": {"this_property": ["r²SCAN single point (18 atoms, 60 k-points, spin-polarised, light settings): 29 s on 4 vCPUs (AMD EPYC).", "r²SCAN single point with exchange couplings (18 atoms, 147 k-points, spin-polarised): 4.4 min on 16 vCPUs (Intel Xeon).", "UppASD, classical Heisenberg Monte Carlo temperature scan with the model's ground state and spin waves (2 spins and 98 couplings per cell, supercells of some thousands of spins): 78 s on 2 vCPUs (AMD EPYC).", "Together these used 75 vCPU-minutes."]}}